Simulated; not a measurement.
{"formula": "SrZn2SnSi", "space_group": "I4mm", "property": "relaxed structure and formation energy", "method": {"name": "r²SCAN", "program": "dft", "known_error": "On alloys and other crystals with few anions or none in our tests, it missed measured formation enthalpies by 0.05 eV per atom and volumes by 1.5% on average. Its competing phases and elements may have used any of our builds. Put on one zero, their energies agreed within 0.13 meV per atom in nine of ten, but about one magnetic run in fifty ended in another state."}, "notes": ["A learned potential took the relaxation's first steps, and DFT finished it. No distortion of lower symmetry was looked for, except any that an order of spins or orbitals brings, so the crystal may be unstable against one.", "The values with spin–orbit coupling rest on a further run, with no atom moved. All the others leave it out.", "The hull is built from a list of measured and predicted phases of these elements, in the same method. Most of those were relaxed by a learned potential and then loosely by DFT, which in a few left the potential's cell as it was.", "The states at the Fermi level are averaged over about 0.1 eV.", "Our list of phases has no other structure of this formula, so none was compared.", "r²SCAN puts grey tin, the reference for Sn, about 0.1 eV per atom too far below white tin, the metal (against the real difference in Mehl et al., arXiv:2010.07168). So a metal's formation energy can be about 0.1 eV too high for each Sn atom, as our fit to measured intermetallics also finds, with a wide scatter. That changes its energy above the hull only where elemental Sn is a competing phase."], "values": {"formation_energy_eV_per_atom": -0.333, "energy_above_hull_meV_per_atom": 60, "cohesive_energy_eV_per_atom": 2.87, "band_gap_eV": 0.0, "states_at_fermi_level_per_eV_per_atom": 0.18, "unenhanced_sommerfeld_coefficient_mJ_per_K2_per_mol_of_atoms": 0.42, "density_g_per_cm3": 5.57, "volume_Å3_per_atom": 21.76, "magnetic_order": "none", "formation_energy_with_spin_orbit_eV_per_atom": -0.333, "band_gap_with_spin_orbit_eV": 0.0, "states_at_fermi_level_with_spin_orbit_per_eV_per_atom": 0.18, "dimensions_of_bonding": 3, "is_polar": true, "nearest_neighbours_Å": {"Zn–Si": 2.56, "Sn–Si": 2.64, "Sr–Zn": 3.39}, "neighbours": {"Sr": "8 Zn (4 at 3.39 and 4 at 3.63 Å), 4 Si at 3.44 Å and 4 Sn at 3.44 Å [1 more Sn at 4.06 Å]", "Zn": "2 Si at 2.56 Å, 2 Sn at 2.72 Å, 4 Zn at 3.18 Å and 4 Sr (2 at 3.39 and 2 at 3.63 Å)", "Sn": "1 Si at 2.64 Å, 4 Zn at 2.72 Å and 4 Sr at 3.44 Å [1 more Sr at 4.06 Å]", "Si": "4 Zn at 2.56 Å, 1 Sn at 2.64 Å and 4 Sr at 3.44 Å [1 more Sr at 4.07 Å]"}, "lowest_mixture_of_other_formulas": [{"formula": "SrZnSn", "space_group": "P6_3/mmc", "share_of_atoms": 0.488, "formation_energy_eV_per_atom": -0.62, "structure_is_from": "the Materials Project"}, {"formula": "Sr4Zn51", "space_group": "R-3", "share_of_atoms": 0.256, "formation_energy_eV_per_atom": -0.219, "structure_is_from": "the Materials Project"}, {"formula": "Si", "share_of_atoms": 0.2}, {"formula": "SrSn2", "space_group": "P6_3mc", "share_of_atoms": 0.056, "formation_energy_eV_per_atom": -0.604, "structure_is_by_analogy": true}], "energy_above_that_mixture_meV_per_atom": 60}, "structure": {"cell": {"a": 4.495, "c": 10.769}, "sites": [["Sr", "2a", 0, 0, 0], ["Zn", "4b", 0, 0.5, 0.2352], ["Sn", "2a", 0, 0, 0.377], ["Si", "2a", 0, 0, 0.6217]], "relaxed_in": "r²SCAN", "before_relaxation": {"source": "a calculated one from the Open Quantum Materials Database", "space_group": "I4mm", "cell": {"a": 4.495, "c": 10.906}, "sites": [["Sr", "2a", 0, 0, 0], ["Zn", "4b", 0, 0.5, 0.234], ["Sn", "2a", 0, 0, 0.378], ["Si", "2a", 0, 0, 0.6209]]}}, "notes_on_the_results": {"notes": ["The formation energy is relative to fcc Sr (ferromagnetic in r²SCAN, unlike the real metal; the moments lower that metal by about 8 meV per Sr atom), hcp Zn, grey Sn and diamond Si.", "No lower state came from starting with parallel spins.", "Its electrons could fill whole bands, but these overlap the next by at least 1.03 eV."]}, "run_times": {"relaxation_and_ground_state": ["The learned potential PET-MAD, first guess at the structure, which DFT may not use (5 atoms): 13 s on 4 vCPUs (AMD EPYC).", "r²SCAN single point, 5 runs (5 atoms): from 6 s (288 k-points, light settings) to 11 s (864 k-points) on 4 vCPUs (Intel Xeon), summing to 44 s.", "r²SCAN relaxation (5 atoms, 400 k-points, 5 steps): 13 s on 4 vCPUs (Intel Xeon).", "r²SCAN relaxation (5 atoms, 864 k-points, 4 steps): 8 s on 16 vCPUs (Intel Xeon).", "r²SCAN single point with band energies (5 atoms, 400 k-points, bands at 184 k-points): 28 s on 4 vCPUs (Intel Xeon).", "r²SCAN single point with density of states (5 atoms, 243 k-points, 1,944-point k-mesh for the density of states): 17 s on 4 vCPUs (Intel Xeon).", "r²SCAN+SOC single point with density of states (5 atoms, 243 k-points, 1,944-point k-mesh for the density of states): 21 s on 16 vCPUs (Intel Xeon).", "Together these used 15 vCPU-minutes."]}}